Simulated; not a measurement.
{"formula": "BiF3", "space_group": "Imm2", "property": "electric field gradients and quadrupole couplings", "method": {"name": "r²SCAN+rVV10", "program": "dft", "known_error": "In our tests on 74 crystals, 83 quadrupole couplings of various elements lay typically 10% from the measured ones, and within 25% four times in five, though small ones can be far off."}, "notes": ["The gradients are for atoms at rest. Vzz is the tensor's principal value of largest size. A coupling is the size of eQVzz/h, for the isotope's tabulated quadrupole moment Q (Stone, IAEA, INDC(NDS)-0833, 2021, and for Bi arXiv:2503.19488). A site's number counts its element's sites in the structure's order. The gradients are calculated with harder PAW data than usual, which can change the gradients at elements other than Bi by about a tenth.", "Spin–orbit coupling is left out, which can move the gradients at and beside Bi. In our tests it moved some heavy elements' by next to nothing, and Bi's in Bi₂Se₃ by over half.", "The remaining notes are on the crystal's structure and ground state.", "Without spin–orbit coupling, the gap in r²SCAN+rVV10 of a compound of Pb, Bi or Po can be far wider than the real one, as it is in PbTe and Bi₂Te₃.", "With spin–orbit coupling a gap in r²SCAN+rVV10 is usually too narrow, so it needn't be nearer the real one than the gap without."], "caution": "The crystal's structure or ground state is in some doubt; see the notes after the results.", "values": {"sites": {"Bi": {"Vzz_1e21_V_per_m2": -19.2, "asymmetry": 0.06, "Vzz_axis": "along c", "isotope": "209Bi", "quadrupole_coupling_size_MHz": 196, "highest_NQR_line_MHz": 32.7}, "F1": {"Vzz_1e21_V_per_m2": 7.89, "asymmetry": 0.7}, "F2": {"Vzz_1e21_V_per_m2": 7.84, "asymmetry": 0.47}}}, "structure": {"cell": {"a": 3.85, "b": 6.178, "c": 4.711}, "sites": [["Bi", "2a", 0, 0, 0], ["F", "2b", 0, 0.5, 0.2485], ["F", "4d", 0, 0.2734, 0.7073]], "relaxed_in": "r²SCAN+rVV10", "starting_structure": "a calculated one from the Alexandria database"}, "ground_state": {"method": "r²SCAN+rVV10", "program": "dft", "energy_above_hull_meV_per_atom": 55, "magnetic_order": "none"}, "notes_on_the_results": {"notes": ["By Löwdin's projections, Bi's p orbital along the axis of Vzz holds 0.46 electrons, and the two across it 0.41 each on average. These counts move charge from anions to cations, so they compare only between sites with like neighbours, and to about 0.03 electron. In our tests an imbalance of under 0.2 electron followed the gradient poorly.", "The remaining notes are on the crystal's structure and ground state.", "The crystal lies 55 meV per atom above another structure of this formula, one from the Materials Project in space group Pnma."]}, "run_times": {"this_property": ["r²SCAN+rVV10 single point with electric field gradients (4 atoms, 640 k-points, 800 eV cutoff): 24 s on 4 vCPUs (Intel Xeon).", "r²SCAN+rVV10 single point (4 atoms, 640 k-points): 16 s on 4 vCPUs (Intel Xeon).", "Together these used 2.7 vCPU-minutes."]}}